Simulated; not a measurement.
{"formula": "RuAl", "space_group": "Pm-3m", "property": "the elastic constants, and the bulk, shear and Young's moduli, in a hybrid", "method": {"name": "small strains in a hybrid, starting from the crystal as relaxed in r²SCAN0", "program": "dft", "run_in": "r²SCAN0", "in_general": "The crystal is strained slightly along each independent direction, in the hybrid that relaxed it and its own magnetic order. Each cell's atoms are relaxed on a coarse k-mesh, and r²SCAN's change of stress on a fine one corrects for that, except in a magnetic or correlated insulator, or where a strain nearly closes r²SCAN's gap. The moduli are Hill's means at 0 K. The DFT code relaxes the crystal and each strained cell's atoms, and gives the stresses. Our own scripts combine them and fit the constants."}, "caution": "Some of these results are doubtful; see the notes after them.", "values": {"bulk_modulus_in_GPa": null, "shear_modulus_in_GPa": null, "Young's_modulus_in_GPa": null}, "structure": {"cell": {"a": 2.959}, "sites": [["Ru", "1a", 0, 0, 0], ["Al", "1b", 0.5, 0.5, 0.5]], "relaxed_in": "r²SCAN0", "starting_structure": "a measured one from the Crystallography Open Database"}, "notes_on_the_results": {"notes": ["There are no reliable elastic constants in r²SCAN0. A strained cell lies 1.6 meV per atom lower than it would if its stress were linear in the strain, so the stresses give no reliable elastic constants. That can happen where a strain lets an open shell's orbitals or spins settle into another state, or where the crystal is near an instability.", "A linear fit to the stresses all the same gives, in GPa, C₁₁ = 342, C₁₂ = 196, C₄₄ = 121 (atoms relaxed under strains of about 2%). Hill's mean of those gives a bulk modulus of 244 GPa and a shear modulus of 98.7 GPa. These numbers may be far off, and don't count as results."]}, "run_times": {"this_calculation": ["r²SCAN relaxation in a fixed cell for the elastic constants, 6 runs (2 atoms, 28×28×28 k-mesh, spin-polarised, 1 step): 9 to 31 s each on 16 vCPUs, summing to 2.2 min.", "r²SCAN0 relaxation in a fixed cell for the elastic constants, 3 runs (2 atoms, 13×13×13 k-mesh, spin-polarised, 1 step): 3.0 to 6.1 min each on 16 vCPUs, summing to 13 min.", "r²SCAN single point for the elastic constants, 12 runs (2 atoms, spin-polarised): from 3 s (13×13×13 k-mesh) to 32 s (28×28×28 k-mesh) on 4 vCPUs, summing to 3.4 min.", "r²SCAN single point for the elastic constants, 4 runs (2 atoms, 28×28×28 k-mesh, spin-polarised): 21 to 45 s each on 16 vCPUs, summing to 2.0 min.", "r²SCAN0 single point for the elastic constants, 2 runs (2 atoms, 2,916 k-points, spin-polarised): 4.4 to 4.5 min each on 16 vCPUs (AMD EPYC).", "Together these used 7.2 vCPU-hours."]}}